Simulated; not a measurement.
{"formula": "BaAl4S7", "space_group": "Pmn2_1", "property": "orbital make-up of the electronic states", "method": {"name": "r²SCAN, with Löwdin's projections of the states", "program": "our DFT code", "known_error": "In our tests on 61 crystals, our DFT code and VASP agreed within 0.05 eV on a centre and 1 point on a share nine times in ten, but another choice of orbitals often changes a share by 10 to 60% of itself, and typically moves a centre by 0.1 eV, or by 0.3 for an early metal's d and 0.7 for a metal's p."}, "notes": ["Our DFT code projects the states on free atoms' orbitals, made orthogonal by Löwdin's method, and our own script averages over energy, so counts and shares are approximate.", "A shell's centre is the mean energy of the middle 80% of its filled states, over all its element's atoms, and its marks are the means around their 10% and 90% points. Its count includes its share of the bonds, so a formally empty shell has one too.", "Energies are from the valence-band top, and states are counted down to −17 eV. A shell may have gaps between its marks, so its centre is a mean and needn't be a level. Weight in a distant band can pull a mark far out, and the centre too.", "The shares of the highest filled and the lowest empty state are means over any states that are degenerate with them. Those within 0.3 eV can differ, since a flatter band nearby can outweigh that state.", "The rest of the states lies in shells that aren't named, such as most elements' outer s, or in no orbital, as between the atoms. At the lowest empty state it is so large that the named shells are a poor description. Most metals' empty p shells aren't projected on, so their neighbours' counts and shares take in part of that weight.", "The empty d shell of Ba is projected on for the shares, and not for the counts.", "The d shell of Ba is wide enough to take in part of the neighbours' states, so its weight in the filled states can be too high.", "These states are calculated without spin–orbit coupling, which would split Ba 5p.", "The remaining notes are on the crystal's structure and ground state.", "The gap in r²SCAN is typically 20 to 30% too narrow, by our tests."], "values": {"filled_shells": {"Ba 5p": {"electrons_per_atom": 6.0, "centre_eV": -12.41, "lower_mark_eV": -12.8, "upper_mark_eV": -11.8}, "Al 3p": {"electrons_per_atom": 1.6, "centre_eV": null, "lower_mark_eV": null, "upper_mark_eV": -1.7}, "S 3p": {"electrons_per_atom": 4.9, "centre_eV": -2.13, "lower_mark_eV": -4.8, "upper_mark_eV": -0.5}}, "shares_within_0.3_eV_of_the_valence_band_top_percent": {"S 3p": 92, "Ba 5d": 3, "Al 3p": 2, "the rest": 3}, "shares_within_0.3_eV_of_the_conduction_band_bottom_percent": {"Ba 5d": 27, "Al 3p": 25, "S 3p": 8, "the rest": 39}, "shares_of_the_highest_filled_state_percent": {"S 3p": 94, "Al 3p": 2, "Ba 5d": 1, "the rest": 3}, "shares_of_the_lowest_empty_state_percent": {"Ba 5d": 28, "Al 3p": 24, "S 3p": 8, "the rest": 40}}, "structure": {"cell": {"a": 14.909, "b": 6.253, "c": 5.925}, "sites": [["Ba", "2a", 0, 0.1561, 0], ["Al", "4b", 0.1194, 0.6708, 0.4007], ["Al", "4b", 0.2479, 0.1848, 0.4175], ["S", "2a", 0, 0.8556, 0.515], ["S", "4b", 0.1168, 0.3282, 0.5056], ["S", "4b", 0.1193, 0.694, 0.0231], ["S", "4b", 0.2511, 0.1672, 0.0284]], "relaxed_in": "r²SCAN", "starting_structure": "a measured one from the Crystallography Open Database"}, "ground_state": {"method": "r²SCAN", "program": "our DFT code", "energy_above_hull_meV_per_atom": 0, "magnetic_order": "none"}, "notes_on_the_results": {"notes": ["Part of Al 3p lies far down, among the s bands, which pull its lower mark down to −12.7 eV, and can pull its centre too, which comes out at −6.21 eV, so neither is given as a value.", "The highest energy at which Ba 5p holds most of the states is −12.38 eV, with no empty range between that and the next filled states."]}, "run_times": {"this_property": ["Our DFT code, r²SCAN single point with density of states, 2 runs (24 atoms, 60 k-points, 360-point k-mesh for the density of states): 70 s to 2.4 min each on 16 vCPUs (AMD EPYC).", "Of these, the runs added for the analysis of the shells used 19 vCPU-minutes.", "Of these, the runs added for the analysis of the band edges used 38 vCPU-minutes."]}}